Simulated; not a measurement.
{"material": "monolayer arsenene on Ag(110)", "family": "contacts to monolayer semiconductors", "design": {"channel": "arsenene", "contact": "Ag", "face": "(110)"}, "system": "monolayer arsenene on Ag(110)", "channel": "arsenene", "contact": "Ag", "contact_structure": "fcc", "contact_face": "(110)", "method": "One unstrained sheet on a slab of the contact, relaxed in r²SCAN+rVV10 by our DFT code, with 0.1 eV of Gaussian smearing, from a structure that the learned potential PET-MAD had chosen and relaxed. The Fermi level and the electrostatic potential are from r²SCAN+rVV10 single points in our DFT code. The work of separation is from r²SCAN+rVV10 single points on the whole and its two parts, in our DFT code. The free sheet's HSE06 band edges, from our DFT code, with corrections for spin–orbit coupling and the k-mesh from r²SCAN+rVV10 in VASP 6.6.1 (our patched build), are placed by the electrostatic potential at the sheet's innermost atoms. The values are the cells' weighted mean. The sheet can shift the work function even of this contact's underside, so that is taken from a single point on each bare slab, with the contact's atoms left in place, in r²SCAN+rVV10 in our DFT code. The change in the vacuum level is counted from that bare underside too, so it includes any change that the sheet makes by moving the contact's top atoms.", "check_against_measurements": {"summary": "Against published spectra of 18 monolayers on clean conductors (such as those of Bruix et al.), hole barriers were 0.20 eV off (root mean square, and 0.64 at worst), and the change from one channel to another 0.13 eV off, while three monolayer transistors' electron barriers (Xing et al. and Liu et al.) were 0.16 to 0.63 eV under the calculated ones. The change from one contact to another is much less sure: in those spectra it was 0.23 eV off, no better than predicting no change (0.20), and in devices, mostly of thicker flakes that were calculated as one sheet, it was 0.34 eV off against 0.42, a gain that rests on one laboratory's series, with only 5 of 14 large calculated changes measured at half their size or more. One more measured contact gave no result, as its relaxation didn't settle. A later comparison, with one spectrum each of MoSSe, WSSe, PtTe₂, phosphorene, arsenene and PbI₂ (such as that of Sakano et al.), was worse: their hole barriers were 0.38 eV off (0.73 for phosphorene), and a change of channel 0.41 eV, against 0.73 for predicting none. Beyond those, only the dichalcogenides of Mo and W, PtSe₂, InSe and GaSe were compared. The other properties, the metallic compounds and most of the other contacts weren't.", "properties": {"electron barrier": {"bar": "missed, with an error of 0.23 eV in a change of contact in spectra, against 0.20 for predicting no change, though it met the bar in devices and, over all the spectra, for a change of channel", "least_change_taken_as_resolved": "0.45 eV"}, "hole barrier": {"bar": "missed, with an error of 0.23 eV in a change of contact in spectra, against 0.20 for predicting no change, though it met the bar in devices and, over all the spectra, for a change of channel", "least_change_taken_as_resolved": "0.45 eV"}}, "failed": {"a barrier's change between two contacts, against spectra": "an error in a change of 0.23 eV, against a bar of 0.40 and 0.20 for predicting no change, though it beat that against devices"}}, "limits": "This is an ideal, clean and static contact to an undoped sheet, unlike a metal that is evaporated straight onto one. The free sheet's edges are moved rigidly, which leaves out the contact's screening of the gap and the mixing of their states. Barriers read from transistors can be far lower. Only pure Fe, Co and Ni have spin, and no charge density wave is looked for, though a contact's free top layer can relax into one. A thin slab's work function and the change in its vacuum level swing with its thickness, and the sheet can settle differently on each slab. Here the two slabs' changes are 0.19 eV apart (4.4% of the work function).", "caution": "Some of these results are doubtful; see the notes after them.", "definitions": "The electron barrier is the sheet's conduction edge less the Fermi level, and the hole barrier the Fermi level less its valence edge. The spacing is between the two facing planes of atoms. The work of separation parts the two without letting either relax.", "free_sheet": {"structure": "buckled honeycomb", "lattice_A": [3.559, 3.559], "ionisation_energy_eV": 5.683, "electron_affinity_eV": 3.578}, "values": {"electron_barrier_eV": 0.519, "hole_barrier_eV": 1.585, "work_function_of_slab_underside_eV": 4.187, "vacuum_level_change_on_adding_sheet_eV": -0.038, "rigid_work_of_separation_J_per_m2": 0.826, "spacing_between_outer_planes_A": 2.426}, "cells": [{"contact_thickness": "6 planes", "contact_strains": [0.0083, -0.0121], "area_A2": 175.55, "weight": 0.5, "values": {"electron_barrier_eV": 0.457, "hole_barrier_eV": 1.648, "work_function_of_slab_underside_eV": 4.216, "vacuum_level_change_on_adding_sheet_eV": -0.131, "rigid_work_of_separation_J_per_m2": 0.883, "spacing_between_outer_planes_A": 2.399}, "largest_force_eV_per_A": 0.03, "structure_from_learned_potential": {"cell_A": [[0.0, 12.33, 0.0], [-14.238, 0.0, 0.0], [0.0, 0.0, 25.109]], "symbols": ["As", "As", "As", "As", "As", "As", "As", "As", "As", "As", "As", "As", "As", "As", "As", "As", "As", "As", "As", "As", "As", "As", "As", "As", "As", "As", "As", "As", "As", "As", "As", "As", "Ag", "Ag", "Ag", "Ag", "Ag", "Ag", "Ag", "Ag", "Ag", "Ag", "Ag", "Ag", "Ag", "Ag", "Ag", "Ag", "Ag", "Ag", "Ag", "Ag", "Ag", "Ag", "Ag", "Ag", "Ag", "Ag", "Ag", "Ag", "Ag", "Ag", "Ag", "Ag", "Ag", "Ag", "Ag", "Ag", "Ag", "Ag", "Ag", "Ag", "Ag", "Ag", "Ag", "Ag", "Ag", "Ag", "Ag", "Ag", "Ag", "Ag", "Ag", "Ag", "Ag", "Ag", "Ag", "Ag", "Ag", "Ag", "Ag", "Ag", "Ag", "Ag", "Ag", "Ag", "Ag", "Ag", "Ag", "Ag", "Ag", "Ag", "Ag", "Ag", "Ag", "Ag", "Ag", "Ag", "Ag", "Ag", "Ag", "Ag", "Ag", "Ag", "Ag", "Ag", "Ag", "Ag", "Ag", "Ag", "Ag", "Ag"], "positions_A": [[-12.442, 0.491, 16.572], [-10.676, 1.55, 17.97], [-14.227, 3.693, 16.718], [-12.44, 4.684, 18.106], [-8.88, 0.508, 16.626], [-7.109, 1.572, 17.986], [-10.696, 3.662, 16.68], [-8.877, 4.676, 18.018], [-12.418, 6.718, 16.658], [-10.676, 7.755, 18.081], [-14.23, 9.758, 16.54], [-12.458, 10.766, 17.948], [-5.338, 0.506, 16.623], [-3.542, 1.548, 17.963], [-7.102, 3.646, 16.616], [-5.337, 4.674, 18.027], [-8.878, 6.78, 16.68], [-7.109, 7.762, 18.103], [-10.679, 9.728, 16.565], [-8.892, 10.764, 17.956], [-1.771, 0.49, 16.566], [0.01, 1.555, 17.941], [-3.519, 3.664, 16.683], [-1.776, 4.682, 18.109], [-5.34, 6.775, 16.682], [-3.543, 7.753, 18.08], [-7.109, 9.709, 16.562], [-5.331, 10.764, 17.956], [-1.798, 6.714, 16.657], [0.008, 7.746, 18.011], [-3.542, 9.727, 16.566], [-1.766, 10.766, 17.946], [-0.004, 8.262, 14.171], [-0.004, 4.101, 14.163], [-0.008, -0.022, 14.173], [-2.83, 8.235, 14.216], [-2.881, 4.101, 14.167], [-2.853, -0.012, 14.151], [-5.689, 8.208, 14.236], [-5.718, 4.094, 14.164], [-5.694, -0.002, 14.121], [-8.56, 8.204, 14.232], [-8.531, 4.094, 14.161], [-8.55, -0.002, 14.122], [-11.418, 8.23, 14.214], [-11.366, 4.099, 14.169], [-11.395, -0.013, 14.153], [-12.808, 10.276, 12.758], [-12.819, 6.165, 12.804], [-12.818, 2.061, 12.772], [-1.433, 10.276, 12.757], [-1.423, 6.167, 12.805], [-1.424, 2.062, 12.772], [-4.28, 10.257, 12.786], [-4.268, 6.174, 12.796], [-4.271, 2.057, 12.758], [-7.121, 10.251, 12.797], [-7.121, 6.178, 12.785], [-7.12, 2.048, 12.748], [-9.962, 10.257, 12.788], [-9.974, 6.172, 12.793], [-9.97, 2.056, 12.758], [-11.39, 0.0, 11.303], [-11.39, 8.22, 11.303], [-11.39, 4.11, 11.303], [0.0, 0.0, 11.303], [0.0, 8.22, 11.303], [0.0, 4.11, 11.303], [-2.848, 0.0, 11.303], [-2.848, 8.22, 11.303], [-2.848, 4.11, 11.303], [-5.695, 0.0, 11.303], [-5.695, 8.22, 11.303], [-5.695, 4.11, 11.303], [-8.543, 0.0, 11.303], [-8.543, 8.22, 11.303], [-8.543, 4.11, 11.303], [-9.966, 2.055, 9.85], [-9.966, 10.275, 9.85], [-9.966, 6.165, 9.85], [-12.814, 2.055, 9.85], [-12.814, 10.275, 9.85], [-12.814, 6.165, 9.85], [-1.424, 2.055, 9.85], [-1.424, 10.275, 9.85], [-1.424, 6.165, 9.85], [-4.271, 2.055, 9.85], [-4.271, 10.275, 9.85], [-4.271, 6.165, 9.85], [-7.119, 2.055, 9.85], [-7.119, 10.275, 9.85], [-7.119, 6.165, 9.85], [-8.543, 4.11, 8.34], [-8.543, 0.0, 8.34], [-8.543, 8.22, 8.34], [-11.39, 4.11, 8.34], [-11.39, 0.0, 8.34], [-11.39, 8.22, 8.34], [0.0, 4.11, 8.34], [0.0, 0.0, 8.34], [0.0, 8.22, 8.34], [-2.848, 4.11, 8.34], [-2.848, 0.0, 8.34], [-2.848, 8.22, 8.34], [-5.695, 4.11, 8.34], [-5.695, 0.0, 8.34], [-5.695, 8.22, 8.34], [-7.119, 6.165, 7.0], [-7.119, 2.055, 7.0], [-7.119, 10.275, 7.0], [-9.966, 6.165, 7.0], [-9.966, 2.055, 7.0], [-9.966, 10.275, 7.0], [-12.814, 6.165, 7.0], [-12.814, 2.055, 7.0], [-12.814, 10.275, 7.0], [-1.424, 6.165, 7.0], [-1.424, 2.055, 7.0], [-1.424, 10.275, 7.0], [-4.271, 6.165, 7.0], [-4.271, 2.055, 7.0], [-4.271, 10.275, 7.0]]}, "structure_after_dft": {"cell_A": [[0.0, 12.33, 0.0], [-14.238, 0.0, 0.0], [0.0, 0.0, 25.109]], "symbols": ["As", "As", "As", "As", "As", "As", "As", "As", "As", "As", "As", "As", "As", "As", "As", "As", "As", "As", "As", "As", "As", "As", "As", "As", "As", "As", "As", "As", "As", "As", "As", "As", "Ag", "Ag", "Ag", "Ag", "Ag", "Ag", "Ag", "Ag", "Ag", "Ag", "Ag", "Ag", "Ag", "Ag", "Ag", "Ag", "Ag", "Ag", "Ag", "Ag", "Ag", "Ag", "Ag", "Ag", "Ag", "Ag", "Ag", "Ag", "Ag", "Ag", "Ag", "Ag", "Ag", "Ag", "Ag", "Ag", "Ag", "Ag", "Ag", "Ag", "Ag", "Ag", "Ag", "Ag", "Ag", "Ag", "Ag", "Ag", "Ag", "Ag", "Ag", "Ag", "Ag", "Ag", "Ag", "Ag", "Ag", "Ag", "Ag", "Ag", "Ag", "Ag", "Ag", "Ag", "Ag", "Ag", "Ag", "Ag", "Ag", "Ag", "Ag", "Ag", "Ag", "Ag", "Ag", "Ag", "Ag", "Ag", "Ag", "Ag", "Ag", "Ag", "Ag", "Ag", "Ag", "Ag", "Ag", "Ag", "Ag", "Ag"], "positions_A": [[-12.437, 0.526, 16.49], [-10.683, 1.554, 17.927], [-14.229, 3.683, 16.682], [-12.439, 4.689, 18.044], [-8.877, 0.544, 16.578], [-7.11, 1.581, 17.953], [-10.706, 3.653, 16.63], [-8.876, 4.68, 17.928], [-12.437, 6.694, 16.548], [-10.673, 7.759, 17.916], [-14.229, 9.765, 16.424], [-12.449, 10.779, 17.819], [-5.343, 0.543, 16.577], [-3.536, 1.554, 17.925], [-7.108, 3.627, 16.546], [-5.343, 4.68, 17.931], [-8.881, 6.752, 16.545], [-7.11, 7.764, 17.935], [-10.678, 9.753, 16.424], [-8.888, 10.764, 17.837], [-1.782, 0.525, 16.486], [0.008, 1.54, 17.885], [-3.513, 3.654, 16.633], [-1.779, 4.689, 18.047], [-5.34, 6.751, 16.546], [-3.547, 7.758, 17.916], [-7.109, 9.742, 16.421], [-5.331, 10.764, 17.837], [-1.783, 6.693, 16.548], [0.009, 7.751, 17.891], [-3.541, 9.754, 16.425], [-1.77, 10.78, 17.818], [-0.001, 8.262, 14.136], [-0.0, 4.095, 14.128], [-0.001, -0.016, 14.149], [-2.828, 8.238, 14.16], [-2.865, 4.091, 14.127], [-2.855, -0.003, 14.107], [-5.686, 8.196, 14.168], [-5.708, 4.09, 14.133], [-5.698, 0.018, 14.091], [-8.554, 8.194, 14.167], [-8.531, 4.09, 14.133], [-8.542, 0.018, 14.091], [-11.411, 8.236, 14.16], [-11.374, 4.091, 14.127], [-11.384, -0.002, 14.107], [-12.811, 10.281, 12.757], [-12.817, 6.166, 12.806], [-12.818, 2.056, 12.777], [-1.428, 10.282, 12.756], [-1.422, 6.167, 12.806], [-1.421, 2.056, 12.777], [-4.28, 10.264, 12.79], [-4.266, 6.166, 12.793], [-4.271, 2.06, 12.761], [-7.12, 10.255, 12.811], [-7.119, 6.164, 12.784], [-7.12, 2.058, 12.75], [-9.96, 10.264, 12.791], [-9.972, 6.165, 12.792], [-9.968, 2.06, 12.76], [-11.39, 0.0, 11.313], [-11.39, 8.22, 11.313], [-11.39, 4.11, 11.313], [0.0, 0.0, 11.313], [0.0, 8.22, 11.313], [0.0, 4.11, 11.313], [-2.848, 0.0, 11.313], [-2.848, 8.22, 11.313], [-2.848, 4.11, 11.313], [-5.695, 0.0, 11.313], [-5.695, 8.22, 11.313], [-5.695, 4.11, 11.313], [-8.543, 0.0, 11.313], [-8.543, 8.22, 11.313], [-8.543, 4.11, 11.313], [-9.966, 2.055, 9.893], [-9.966, 10.275, 9.893], [-9.966, 6.165, 9.893], [-12.814, 2.055, 9.893], [-12.814, 10.275, 9.893], [-12.814, 6.165, 9.893], [-1.424, 2.055, 9.893], [-1.424, 10.275, 9.893], [-1.424, 6.165, 9.893], [-4.271, 2.055, 9.893], [-4.271, 10.275, 9.893], [-4.271, 6.165, 9.893], [-7.119, 2.055, 9.893], [-7.119, 10.275, 9.893], [-7.119, 6.165, 9.893], [-8.543, 4.11, 8.407], [-8.543, 0.0, 8.407], [-8.543, 8.22, 8.407], [-11.39, 4.11, 8.407], [-11.39, 0.0, 8.407], [-11.39, 8.22, 8.407], [0.0, 4.11, 8.407], [0.0, 0.0, 8.407], [0.0, 8.22, 8.407], [-2.848, 4.11, 8.407], [-2.848, 0.0, 8.407], [-2.848, 8.22, 8.407], [-5.695, 4.11, 8.407], [-5.695, 0.0, 8.407], [-5.695, 8.22, 8.407], [-7.119, 6.165, 7.086], [-7.119, 2.055, 7.086], [-7.119, 10.275, 7.086], [-9.966, 6.165, 7.086], [-9.966, 2.055, 7.086], [-9.966, 10.275, 7.086], [-12.814, 6.165, 7.086], [-12.814, 2.055, 7.086], [-12.814, 10.275, 7.086], [-1.424, 6.165, 7.086], [-1.424, 2.055, 7.086], [-1.424, 10.275, 7.086], [-4.271, 6.165, 7.086], [-4.271, 2.055, 7.086], [-4.271, 10.275, 7.086]]}}, {"contact_thickness": "7 planes", "contact_strains": [0.0083, -0.0121], "area_A2": 175.55, "weight": 0.5, "values": {"electron_barrier_eV": 0.582, "hole_barrier_eV": 1.523, "work_function_of_slab_underside_eV": 4.158, "vacuum_level_change_on_adding_sheet_eV": 0.054, "rigid_work_of_separation_J_per_m2": 0.769, "spacing_between_outer_planes_A": 2.453}, "largest_force_eV_per_A": 0.027, "structure_from_learned_potential": {"cell_A": [[0.0, 12.33, 0.0], [-14.238, 0.0, 0.0], [0.0, 0.0, 26.561]], "symbols": ["As", "As", "As", "As", "As", "As", "As", "As", "As", "As", "As", "As", "As", "As", "As", "As", "As", "As", "As", "As", "As", "As", "As", "As", "As", "As", "As", "As", "As", "As", "As", "As", "Ag", "Ag", "Ag", "Ag", "Ag", "Ag", "Ag", "Ag", "Ag", "Ag", "Ag", "Ag", "Ag", "Ag", "Ag", "Ag", "Ag", "Ag", "Ag", "Ag", "Ag", "Ag", "Ag", "Ag", "Ag", "Ag", "Ag", "Ag", "Ag", "Ag", "Ag", "Ag", "Ag", "Ag", "Ag", "Ag", "Ag", "Ag", "Ag", "Ag", "Ag", "Ag", "Ag", "Ag", "Ag", "Ag", "Ag", "Ag", "Ag", "Ag", "Ag", "Ag", "Ag", "Ag", "Ag", "Ag", "Ag", "Ag", "Ag", "Ag", "Ag", "Ag", "Ag", "Ag", "Ag", "Ag", "Ag", "Ag", "Ag", "Ag", "Ag", "Ag", "Ag", "Ag", "Ag", "Ag", "Ag", "Ag", "Ag", "Ag", "Ag", "Ag", "Ag", "Ag", "Ag", "Ag", "Ag", "Ag", "Ag", "Ag", "Ag", "Ag", "Ag", "Ag", "Ag", "Ag", "Ag", "Ag", "Ag", "Ag", "Ag", "Ag", "Ag", "Ag", "Ag"], "positions_A": [[-12.442, 0.489, 18.026], [-10.675, 1.547, 19.422], [-14.227, 3.691, 18.169], [-12.44, 4.681, 19.558], [-8.879, 0.506, 18.079], [-7.109, 1.569, 19.439], [-10.696, 3.659, 18.132], [-8.877, 4.673, 19.47], [-12.418, 6.715, 18.109], [-10.676, 7.752, 19.532], [-14.23, 9.756, 17.993], [-12.458, 10.763, 19.401], [-5.338, 0.504, 18.076], [-3.543, 1.546, 19.416], [-7.102, 3.644, 18.068], [-5.337, 4.672, 19.478], [-8.878, 6.778, 18.131], [-7.109, 7.76, 19.553], [-10.679, 9.726, 18.017], [-8.891, 10.761, 19.407], [-1.771, 0.487, 18.019], [0.01, 1.553, 19.393], [-3.519, 3.661, 18.135], [-1.776, 4.679, 19.56], [-5.34, 6.772, 18.132], [-3.543, 7.75, 19.531], [-7.109, 9.707, 18.013], [-5.331, 10.761, 19.408], [-1.798, 6.711, 18.108], [0.008, 7.743, 19.462], [-3.542, 9.725, 18.018], [-1.766, 10.764, 19.4], [-0.004, 8.264, 15.626], [-0.004, 4.1, 15.616], [-0.008, -0.024, 15.628], [-2.83, 8.236, 15.67], [-2.881, 4.098, 15.622], [-2.852, -0.011, 15.606], [-5.689, 8.208, 15.69], [-5.718, 4.089, 15.62], [-5.694, 0.002, 15.575], [-8.559, 8.204, 15.687], [-8.531, 4.089, 15.618], [-8.551, 0.002, 15.576], [-11.417, 8.231, 15.668], [-11.365, 4.096, 15.624], [-11.396, -0.012, 15.608], [-12.808, 10.276, 14.21], [-12.819, 6.165, 14.259], [-12.819, 2.06, 14.225], [-1.434, 10.276, 14.209], [-1.424, 6.167, 14.261], [-1.424, 2.061, 14.224], [-4.281, 10.257, 14.241], [-4.269, 6.173, 14.253], [-4.271, 2.057, 14.208], [-7.122, 10.252, 14.252], [-7.121, 6.176, 14.242], [-7.121, 2.048, 14.196], [-9.962, 10.258, 14.243], [-9.974, 6.17, 14.25], [-9.972, 2.055, 14.208], [-11.39, 0.0, 12.765], [-11.39, 8.22, 12.765], [-11.39, 4.11, 12.765], [0.0, 0.0, 12.765], [0.0, 8.22, 12.765], [0.0, 4.11, 12.765], [-2.848, 0.0, 12.765], [-2.848, 8.22, 12.765], [-2.848, 4.11, 12.765], [-5.695, 0.0, 12.765], [-5.695, 8.22, 12.765], [-5.695, 4.11, 12.765], [-8.543, 0.0, 12.765], [-8.543, 8.22, 12.765], [-8.543, 4.11, 12.765], [-9.966, 2.055, 11.288], [-9.966, 10.275, 11.288], [-9.966, 6.165, 11.288], [-12.814, 2.055, 11.288], [-12.814, 10.275, 11.288], [-12.814, 6.165, 11.288], [-1.424, 2.055, 11.288], [-1.424, 10.275, 11.288], [-1.424, 6.165, 11.288], [-4.271, 2.055, 11.288], [-4.271, 10.275, 11.288], [-4.271, 6.165, 11.288], [-7.119, 2.055, 11.288], [-7.119, 10.275, 11.288], [-7.119, 6.165, 11.288], [-8.543, 4.11, 9.855], [-8.543, 0.0, 9.855], [-8.543, 8.22, 9.855], [-11.39, 4.11, 9.855], [-11.39, 0.0, 9.855], [-11.39, 8.22, 9.855], [0.0, 4.11, 9.855], [0.0, 0.0, 9.855], [0.0, 8.22, 9.855], [-2.848, 4.11, 9.855], [-2.848, 0.0, 9.855], [-2.848, 8.22, 9.855], [-5.695, 4.11, 9.855], [-5.695, 0.0, 9.855], [-5.695, 8.22, 9.855], [-7.119, 6.165, 8.326], [-7.119, 2.055, 8.326], [-7.119, 10.275, 8.326], [-9.966, 6.165, 8.326], [-9.966, 2.055, 8.326], [-9.966, 10.275, 8.326], [-12.814, 6.165, 8.326], [-12.814, 2.055, 8.326], [-12.814, 10.275, 8.326], [-1.424, 6.165, 8.326], [-1.424, 2.055, 8.326], [-1.424, 10.275, 8.326], [-4.271, 6.165, 8.326], [-4.271, 2.055, 8.326], [-4.271, 10.275, 8.326], [-5.695, 8.22, 7.0], [-5.695, 4.11, 7.0], [-5.695, 0.0, 7.0], [-8.543, 8.22, 7.0], [-8.543, 4.11, 7.0], [-8.543, 0.0, 7.0], [-11.39, 8.22, 7.0], [-11.39, 4.11, 7.0], [-11.39, 0.0, 7.0], [0.0, 8.22, 7.0], [0.0, 4.11, 7.0], [0.0, 0.0, 7.0], [-2.848, 8.22, 7.0], [-2.848, 4.11, 7.0], [-2.848, 0.0, 7.0]]}, "structure_after_dft": {"cell_A": [[0.0, 12.33, 0.0], [-14.238, 0.0, 0.0], [0.0, 0.0, 26.561]], "symbols": ["As", "As", "As", "As", "As", "As", "As", "As", "As", "As", "As", "As", "As", "As", "As", "As", "As", "As", "As", "As", "As", "As", "As", "As", "As", "As", "As", "As", "As", "As", "As", "As", "Ag", "Ag", "Ag", "Ag", "Ag", "Ag", "Ag", "Ag", "Ag", "Ag", "Ag", "Ag", "Ag", "Ag", "Ag", "Ag", "Ag", "Ag", "Ag", "Ag", "Ag", "Ag", "Ag", "Ag", "Ag", "Ag", "Ag", "Ag", "Ag", "Ag", "Ag", "Ag", "Ag", "Ag", "Ag", "Ag", "Ag", "Ag", "Ag", "Ag", "Ag", "Ag", "Ag", "Ag", "Ag", "Ag", "Ag", "Ag", "Ag", "Ag", "Ag", "Ag", "Ag", "Ag", "Ag", "Ag", "Ag", "Ag", "Ag", "Ag", "Ag", "Ag", "Ag", "Ag", "Ag", "Ag", "Ag", "Ag", "Ag", "Ag", "Ag", "Ag", "Ag", "Ag", "Ag", "Ag", "Ag", "Ag", "Ag", "Ag", "Ag", "Ag", "Ag", "Ag", "Ag", "Ag", "Ag", "Ag", "Ag", "Ag", "Ag", "Ag", "Ag", "Ag", "Ag", "Ag", "Ag", "Ag", "Ag", "Ag", "Ag", "Ag", "Ag", "Ag", "Ag"], "positions_A": [[-12.425, 0.519, 18.003], [-10.676, 1.555, 19.435], [-14.232, 3.67, 18.181], [-12.447, 4.674, 19.552], [-8.874, 0.528, 18.09], [-7.109, 1.578, 19.458], [-10.719, 3.644, 18.126], [-8.878, 4.674, 19.405], [-12.439, 6.684, 18.074], [-10.67, 7.742, 19.441], [-14.226, 9.752, 17.955], [-12.45, 10.784, 19.343], [-5.346, 0.529, 18.087], [-3.541, 1.554, 19.431], [-7.111, 3.609, 18.035], [-5.346, 4.674, 19.409], [-8.878, 6.758, 18.052], [-7.11, 7.752, 19.458], [-10.677, 9.739, 17.969], [-8.893, 10.767, 19.376], [-1.792, 0.518, 17.998], [0.009, 1.53, 19.385], [-3.506, 3.646, 18.128], [-1.776, 4.675, 19.553], [-5.342, 6.756, 18.052], [-3.549, 7.743, 19.44], [-7.109, 9.741, 17.977], [-5.323, 10.768, 19.374], [-1.78, 6.683, 18.074], [0.01, 7.745, 19.415], [-3.539, 9.74, 17.967], [-1.766, 10.784, 19.341], [-0.001, 8.268, 15.607], [-0.001, 4.093, 15.596], [-0.002, -0.012, 15.598], [-2.83, 8.24, 15.624], [-2.868, 4.09, 15.591], [-2.852, -0.007, 15.574], [-5.686, 8.192, 15.626], [-5.71, 4.092, 15.583], [-5.696, 0.01, 15.566], [-8.553, 8.192, 15.626], [-8.53, 4.093, 15.583], [-8.544, 0.011, 15.566], [-11.41, 8.24, 15.624], [-11.371, 4.089, 15.59], [-11.39, -0.005, 15.574], [-12.811, 10.28, 14.188], [-12.818, 6.17, 14.243], [-12.818, 2.056, 14.205], [-1.429, 10.28, 14.187], [-1.421, 6.17, 14.243], [-1.422, 2.056, 14.205], [-4.28, 10.266, 14.221], [-4.265, 6.165, 14.22], [-4.272, 2.055, 14.193], [-7.12, 10.257, 14.242], [-7.12, 6.165, 14.202], [-7.12, 2.05, 14.182], [-9.96, 10.266, 14.222], [-9.975, 6.165, 14.219], [-9.967, 2.055, 14.193], [-11.39, 0.0, 12.763], [-11.39, 8.22, 12.763], [-11.39, 4.11, 12.763], [0.0, 0.0, 12.763], [0.0, 8.22, 12.763], [0.0, 4.11, 12.763], [-2.848, 0.0, 12.763], [-2.848, 8.22, 12.763], [-2.848, 4.11, 12.763], [-5.695, 0.0, 12.763], [-5.695, 8.22, 12.763], [-5.695, 4.11, 12.763], [-8.543, 0.0, 12.763], [-8.543, 8.22, 12.763], [-8.543, 4.11, 12.763], [-9.966, 2.055, 11.294], [-9.966, 10.275, 11.294], [-9.966, 6.165, 11.294], [-12.814, 2.055, 11.294], [-12.814, 10.275, 11.294], [-12.814, 6.165, 11.294], [-1.424, 2.055, 11.294], [-1.424, 10.275, 11.294], [-1.424, 6.165, 11.294], [-4.271, 2.055, 11.294], [-4.271, 10.275, 11.294], [-4.271, 6.165, 11.294], [-7.119, 2.055, 11.294], [-7.119, 10.275, 11.294], [-7.119, 6.165, 11.294], [-8.543, 4.11, 9.881], [-8.543, 0.0, 9.881], [-8.543, 8.22, 9.881], [-11.39, 4.11, 9.881], [-11.39, 0.0, 9.881], [-11.39, 8.22, 9.881], [0.0, 4.11, 9.881], [0.0, 0.0, 9.881], [0.0, 8.22, 9.881], [-2.848, 4.11, 9.881], [-2.848, 0.0, 9.881], [-2.848, 8.22, 9.881], [-5.695, 4.11, 9.881], [-5.695, 0.0, 9.881], [-5.695, 8.22, 9.881], [-7.119, 6.165, 8.373], [-7.119, 2.055, 8.373], [-7.119, 10.275, 8.373], [-9.966, 6.165, 8.373], [-9.966, 2.055, 8.373], [-9.966, 10.275, 8.373], [-12.814, 6.165, 8.373], [-12.814, 2.055, 8.373], [-12.814, 10.275, 8.373], [-1.424, 6.165, 8.373], [-1.424, 2.055, 8.373], [-1.424, 10.275, 8.373], [-4.271, 6.165, 8.373], [-4.271, 2.055, 8.373], [-4.271, 10.275, 8.373], [-5.695, 8.22, 7.048], [-5.695, 4.11, 7.048], [-5.695, 0.0, 7.048], [-8.543, 8.22, 7.048], [-8.543, 4.11, 7.048], [-8.543, 0.0, 7.048], [-11.39, 8.22, 7.048], [-11.39, 4.11, 7.048], [-11.39, 0.0, 7.048], [0.0, 8.22, 7.048], [0.0, 4.11, 7.048], [0.0, 0.0, 7.048], [-2.848, 8.22, 7.048], [-2.848, 4.11, 7.048], [-2.848, 0.0, 7.048]]}}], "notes_on_the_results": {"notes": ["some of the sheet's atoms lie about a bond's length from the contact's, so mixed states may lie in its gap"]}, "run_times": ["starting structure from the learned potential PET-MAD, 2 runs (122 to 137 atoms): 60 to 70 s each on 16 vCPUs (AMD EPYC).", "r²SCAN+rVV10 relaxation in our DFT code, 2 runs (122 to 137 atoms): 548 to 566 s each on 60 vCPUs (AMD EPYC).", "r²SCAN+rVV10 single point in our DFT code, 2 runs (122 to 137 atoms): 258 to 311 s each on 60 vCPUs (AMD EPYC, Intel Xeon).", "r²SCAN+rVV10 single points on the whole and its two parts in our DFT code (122 atoms): 260 s on 60 vCPUs (AMD EPYC).", "r²SCAN+rVV10 single points on the whole and its two parts in our DFT code (137 atoms): 498 s on 60 vCPUs (AMD EPYC).", "single point in r²SCAN+rVV10, in our DFT code (90 atoms): 219 s on 16 vCPUs (Intel Xeon).", "single point in r²SCAN+rVV10, in our DFT code (105 atoms): 152 s on 32 vCPUs (Intel Xeon)."]}